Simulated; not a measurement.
{"property": "capture of carriers at a defect's level", "host": "Hf₀.₅Zr₀.₅O₂ in hafnia's polar orthorhombic form, with Hf and Zr in alternate (001) planes", "formula": "HfZrO4", "space_group": "Pc", "defect": "F on a site of O next to F on a site of O", "symbol": "F_O–F_O", "level": "(-1/-2)", "lies_on": "site 1 of O's 4 kinds (1 Hf and 2 Zr at a mean 2.11 Å in the crystal) and site 1 of O's 4 kinds (1 Hf and 2 Zr at a mean 2.11 Å in the crystal)", "series": ["Capture at the levels of F_O–F_O in Hf₀.₅Zr₀.₅O₂ in hafnia's polar orthorhombic form, with Hf and Zr in alternate (001) planes", "Capture at the (-1/-2) level of F_O in Hf₀.₅Zr₀.₅O₂ in hafnia's polar orthorhombic form, with Hf and Zr in alternate (001) planes, alone and with a neighbouring defect"], "method": "Every value is calculated by DFT, and not measured, in our plane-wave PAW DFT code. Each is under its method's name: the screened hybrid HSE06; DD-r²SCAN, which is r²SCAN with a share of 1/ε∞ = 0.205 of unscreened exact exchange; the middle-range hybrid HISS; or plain r²SCAN, whose gap is too narrow. The cell has 144 sites, on r²SCAN's lattice, with one mean-value k-point and smooth cutoffs centred on 510 eV (HSE06 and HISS) and 570 eV (DD-r²SCAN and r²SCAN). Each charge's start came from a search of many sites, shapes and spins in r²SCAN and HSE06, on an earlier build. HSE06 relaxed those starts. To find two states that a downhill path joins, one charge's structure is then given the other charge and relaxed. Each method relaxed both states at those spins, and followed each along the line through the minima, with closed shells kept unpolarised. Lower electronic states were searched for at both minima's structures, and not at the other points. The points take a looser SCF tolerance than the default, which moved a test's energy by under 0.2 meV. Where the carrier leaves its orbital on the defect, the difference of the two curves is extended as a straight line. Levels have Kumagai and Oba's correction (Phys. Rev. B 89, 195205), and count from that method's own band edges. The ions beyond the cell are added, as a second vibration that a point charge displaces, to the relaxation energies, Huang–Rhys factors, light, barriers and cross-sections. Cross-sections follow Alkauskas, Yan and Van de Walle (Phys. Rev. B 90, 075202), on each method's anharmonic curves. All take HSE06's electron–phonon coupling with the bands within 26 meV of the edge, uncorrected for the cell's charge, and a point charge's Sommerfeld factor at HSE06's harmonic mean mass. That analysis is by our own code. There is no spin–orbit coupling, dispersion term, vibrational entropy or narrowing of the gap by vibrations.", "lab_check": {"result": "This kind missed most of the marks that were set before it was compared with measurements. Only its levels passed. The figures are HSE06's, mostly for Si, Ge and GaN, and no gate oxide or silicon nitride was checked.", "levels": "Passed in HSE06 and DD-r²SCAN, and missed in the other two. 55 of 57 were found, and missed by 0.13 eV on average (10% of the gap), and by up to 0.67. DD-r²SCAN's missed by 0.13, HISS's by 0.18 and r²SCAN's by 0.28. Differences within a host missed by 0.14 eV, which is 90% of their mean size, though those over 0.2 eV had the right sign in 93% of pairs. The only three in oxides (Ga₂O₃ and ZnO) were all about 0.4 eV too shallow (34 to 71% of their depth). HSE06's gaps of GaN and AlN are 8% too narrow, and the other hybrids' 5 to 16% too wide. Oxides' gaps may be further off.", "relaxation_energies": "Missed. 20 were too large by 0.17 eV on average (53% of the measured mean), as an offset and not a factor, and the other hybrids' were larger still. In GaN about 0.07 eV of that comes from how the measured ones are defined. Changes within a host were good to 28%, and those over 0.1 eV had the right sign in 96% of pairs. Ten phonon energies were 37% too low, largely as they leave out the ions beyond the cell.", "light": "Missed. All 16 energies were too low, by 0.45 eV on average (17%; DD-r²SCAN's missed by 12% and HISS's by 11%) and by up to 1.3 in ZnO, though changes over 0.2 eV within a host all had the right sign. Ten widths in GaN were within 11% on average, but their order was unreliable.", "cross_sections": "Missed badly. 30 of 44 got a value. The 16 that release under three times their relaxation energy were off by a median factor of 10, and by up to 10⁵. The other 14 were off by a median factor of about 6,000, and by up to 10¹⁰ or more, nearly all too low, as were all 7 at attractive centres.", "barriers": "Missed. The cross-sections' own had a value for only 11, which missed by 0.02 eV on average, or as much as their size. Of the 16 classical barriers on the curves, 8 were under 0.1 eV, and the rest were 0.12 to 2.3 eV. So a high barrier or a small cross-section here doesn't show that the real capture is slow."}, "known_error": "A random sample, of 69 levels of 25 defects, was repeated in HSE06 in a cell about twice as large, at one k-point. In gaps over 2 eV the levels moved by 0.3% of the gap on average, the relaxation energies by 1.5% of their mean and the barriers by 5% of theirs. In narrower gaps those were 1.3%, 7% and 27%, the last mostly in a few cases. Cross-sections typically moved under twofold, but at worst by over 10⁵ (in Ge). By the later, fuller set of those repeats, about one in nine distances between the minima, and one in seven Huang–Rhys factors, moved by 10% or more. Searching 26 crossings in all coordinates changed their barriers by about 20% of their mean, and lowered 5 by over 0.1 eV. In a small cell, VASP's HSE06 repeated 172 sums of the two relaxation energies to 0.3% of their mean in the wider gaps, and to 0.5% in the narrower. In one more it ended in another electronic state, and was 55% higher. A barrier that rests on an extended curve is rough. Searching 61 defects again, with three times the random moves, found a lower state at 7 of their 183 stable charges (4%).", "definitions": "Q is the mass-weighted distance along the straight line from the higher charge's minimum (x = 0) to the lower's (x = 1). A charge's relaxation energy is its energy at the other's structure above its own minimum. Its phonon energy is from the cell's curvature along Q about that minimum, and its Huang–Rhys factor counts the phonons in its relaxation. A barrier on the curves is the least classical energy at which the two states meet, with the carrier at its band's edge. Tunnelling or a crossing off the line can make a real activation energy far lower, and a repulsive centre's field adds to it. Marcus's is (released − λ)²/4λ, for the mean relaxation energy λ, where the two are within twofold. A capture is inverted if it releases more than the final charge's relaxation energy. Light's energies are vertical ones, between the level and that band's edge. They're given where they lie in the gap and both charges keep the carrier on the defect, and don't show that it glows. A width is at half height, for a Gaussian. It takes one vibration along the line for all those in the cell, and so is narrower than they would give wherever soft and stiff ones both take part. A cross-section is for direct capture by many phonons alone, into one final structure, and is the coefficient over √(3kT/m), with the density-of-states mass. It leaves out capture through excited or hydrogen-like states, other vibrations, Auger capture and light, so a real one can be far larger. The carrier is taken to be in its band, though many oxides trap holes by themselves. A host's atom between the sites, with an empty site beside it, has sometimes just swung aside by about 1 Å, with its bonds whole. A small v is a vacancy.", "notes_with_values_in_HSE06_unless_they_name_another_method": ["In this host HSE06 traps a hole with no defect, about 0.35 eV from its band's edge. So a defect binds one only by as much as its level is deeper than that.", "Some of these results are doubtful; see the notes after them."], "band_gap_eV": {"HSE06": 5.62, "DD-r²SCAN": 6.33, "HISS": 6.49, "r²SCAN": 4.47}, "level_above_valence_band_eV": {"HSE06": 4.93, "DD-r²SCAN": 5.38, "HISS": 5.69, "r²SCAN": 4.12}, "distance_between_the_minima_u½Å": {"HSE06": 3.56, "DD-r²SCAN": 3.57, "HISS": 3.69, "r²SCAN": 3.46}, "longest_move_of_an_atom_Å": {"HSE06": 0.26, "DD-r²SCAN": 0.25, "HISS": 0.26, "r²SCAN": 0.26}, "part_of_each_relaxation_energy_from_ions_beyond_the_cell_eV": 0.29, "states": [{"charge": -1, "net_spin_μB": 1, "structure_in_HSE06": "One F lies 0.58 Å from a 3-fold site of O, with 1 Hf at 2.11 Å, 2 Zr at 2.13 to 2.32 Å, 4 O at 2.43 to 2.69 Å and 1 F at 2.53 Å. One F lies on a 3-fold site of O, with 2 Zr at 2.19 to 2.35 Å, 1 Hf at 2.20 Å, 6 O at 2.49 to 2.83 Å and 1 F at 2.53 Å. Those two atoms are 2.53 Å apart. Of the host's other atoms, these have drawn together: O–Zr from 3.45 to 2.82 Å.", "relaxation_energy_eV": {"HSE06": 0.92, "DD-r²SCAN": 0.94, "HISS": 0.99, "r²SCAN": 0.84}, "phonon_energy_meV": {"HSE06": 20, "DD-r²SCAN": 20, "HISS": 20, "r²SCAN": 19}, "Huang_Rhys_factor": {"HSE06": 35.0, "DD-r²SCAN": 36.0, "HISS": 38.0, "r²SCAN": 32.0}}, {"charge": -2, "net_spin_μB": 0, "structure_in_HSE06": "One F lies 0.53 Å from a 3-fold site of O, with 1 Hf at 2.11 Å, 2 Zr at 2.11 to 2.31 Å, 4 O at 2.46 to 2.72 Å and 1 F at 2.53 Å. One F lies 0.32 Å from a 3-fold site of O, with 1 Hf at 2.17 Å, 2 Zr at 2.20 to 2.37 Å, 4 O at 2.52 to 2.77 Å and 1 F at 2.53 Å. Those two atoms are 2.53 Å apart. Of the host's other atoms, these have drawn together: Zr–Zr from 3.76 to 3.14 Å and O–Zr from 3.45 to 2.55 Å.", "relaxation_energy_eV": {"HSE06": 0.96, "DD-r²SCAN": 1.0, "HISS": 1.08, "r²SCAN": 0.81}, "phonon_energy_meV": {"HSE06": 24, "DD-r²SCAN": 24, "HISS": 25, "r²SCAN": 23}, "Huang_Rhys_factor": {"HSE06": 32.0, "DD-r²SCAN": 33.0, "HISS": 36.0, "r²SCAN": 27.0}}], "electron_capture": {"reaction": "F_O–F_O(-1) + e⁻ → F_O–F_O(-2)", "centre": "repulsive", "energy_released_eV": {"HSE06": 0.69, "DD-r²SCAN": 0.95, "HISS": 0.8, "r²SCAN": 0.34}, "barrier_on_the_curves_eV": {"HSE06": 0.02, "DD-r²SCAN": 0.0, "HISS": 0.02, "r²SCAN": 0.08}, "Marcus's_barrier_eV": {"HSE06": 0.02, "DD-r²SCAN": 0.0, "HISS": 0.01, "r²SCAN": 0.07}, "absorbed_light_that_frees_the_carrier_eV": {"HSE06": 1.61, "DD-r²SCAN": 1.89, "HISS": 1.79, "r²SCAN": 1.18}, "direct_multiphonon_cross_section_at_300_K_cm²": {"HSE06": 6.8e-17, "DD-r²SCAN": 1.6e-16, "HISS": 7.3e-17, "r²SCAN": 6.8e-18}, "its_range_among_the_hybrids_in_decades": 0.4, "in_HSE06": {"coupling_eV_per_u½Å": 0.017, "coupling_taken_at": "F_O–F_O(-2)", "Sommerfeld_factor_at_300_K": 0.015, "coefficient_at_300_K_cm³_per_s": 5.9e-10, "cross_section_cm²": {"150 K": 2e-17, "450 K": 1.1e-16}, "its_activation_energy_near_300_K_eV": 0.04}}, "hole_capture": {"reaction": "F_O–F_O(-2) + h⁺ → F_O–F_O(-1)", "centre": "attractive", "energy_released_eV": {"HSE06": 4.93, "DD-r²SCAN": 5.38, "HISS": 5.69, "r²SCAN": 4.12}, "barrier_rests_on_an_extended_curve_in": "HSE06, DD-r²SCAN, HISS and r²SCAN", "barrier_on_the_curves_eV": {"HSE06": "over 2.5", "DD-r²SCAN": "over 2.5", "HISS": "over 2.5", "r²SCAN": "over 2.5"}, "Marcus's_barrier_eV": {"HSE06": "over 2.5", "DD-r²SCAN": "over 2.5", "HISS": "over 2.5", "r²SCAN": "over 2.5"}, "emitted_light_eV": {"HSE06": 4.01, "DD-r²SCAN": 4.44, "HISS": 4.7, "r²SCAN": 3.28}, "its_width_at_0_K_eV": {"HSE06": 0.44, "DD-r²SCAN": 0.44, "HISS": 0.45, "r²SCAN": 0.43}, "doubts_on_the_cross_section": "In HSE06 the capture releases over three times its relaxation energy, where one vibration gives far too little, and other routes usually take over. An attractive centre often captures much faster through its hydrogen-like states.", "direct_multiphonon_cross_section_at_300_K_cm²": {"HSE06": "under 1e-24", "DD-r²SCAN": "under 1e-24", "HISS": "under 1e-24", "r²SCAN": "under 1e-24"}, "in_HSE06": {"coupling_eV_per_u½Å": 0.0083, "coupling_taken_at": "F_O–F_O(-1)", "Sommerfeld_factor_at_300_K": 18.0}}, "agreement_between_methods": {"the_level_lies": {"in the gap's upper half": "HSE06, DD-r²SCAN, HISS and r²SCAN"}, "the_lower_barrier_on_the_curves_is": {"the electron's": "HSE06, DD-r²SCAN, HISS and r²SCAN"}, "the_electron's_capture_is": {"not inverted": "HSE06, DD-r²SCAN, HISS and r²SCAN"}, "the_hole's_capture_is": {"inverted": "HSE06, DD-r²SCAN, HISS and r²SCAN"}, "range_of_λ_among_the_hybrids_as_percent_of_its_mean": 10}, "atoms_in_HSE06": {"orbital_that_takes_the_carrier": "By Löwdin's projections at x = 0.5 and one k-point, which can make like atoms differ, it has 37% on Zr2 (mostly d), 22% on Zr1 (mostly d) and 16% on Hf3 (mostly d), and 6% on the half of the atoms that is furthest from the defect.", "bonds_and_near_distances_that_change_most_Å_from_-1_to_-2": ["O11–Zr4 2.821 → 2.546", "O10–Zr1 2.462 → 2.688", "Zr2–O9 3.086 → 2.893", "O3–Zr2 2.231 → 2.373", "Hf3–O12 2.198 → 2.328", "Zr2–O8 2.792 → 2.915"], "columns": "atom | place at x = 0, in Å from the defect's middle | move to x = 1, in Å | moments at x = 0 and 1, in μB | Bader charges likewise", "nearest_atoms": ["F1 | -1.24 -0.17 -0.17 | 0.02 -0.04 0.05 | 0.02 0.00 | -0.84 -0.83", "F2 | 1.24 0.17 0.17 | 0.04 -0.08 -0.11 | 0.03 0.00 | -0.84 -0.84", "Hf1 | -1.95 -1.51 -1.65 | 0.01 0.00 0.02 | 0.01 0.00 | 2.78 2.78", "Zr1 | -2.20 1.06 1.29 | 0.13 -0.06 0.08 | 0.17 0.00 | 2.31 2.12", "Zr2 | 0.11 -1.30 1.33 | 0.04 0.09 0.11 | 0.47 0.00 | 1.87 1.64", "Hf2 | 0.66 1.31 -1.61 | 0.00 0.00 -0.01 | 0.01 0.00 | 2.78 2.78", "Zr3 | 3.09 1.30 1.06 | -0.03 -0.01 0.00 | 0.01 0.00 | 2.74 2.73", "O1 | -0.20 -0.40 -2.35 | -0.01 0.01 -0.01 | 0.00 0.00 | -1.37 -1.37", "O2 | 2.00 2.50 -0.26 | -0.01 -0.02 -0.01 | 0.00 0.00 | -1.39 -1.39", "O3 | -0.74 -2.66 -0.22 | 0.01 0.00 0.00 | 0.01 0.00 | -1.41 -1.41", "O4 | -0.59 2.29 -0.24 | -0.01 -0.01 0.00 | 0.00 0.00 | -1.38 -1.39", "O5 | 3.83 -0.41 0.28 | 0.01 0.00 -0.01 | 0.00 0.00 | -1.37 -1.37", "O6 | -2.85 0.21 -2.29 | 0.01 0.00 0.02 | 0.00 0.00 | -1.38 -1.38", "O7 | 2.42 0.25 -2.25 | 0.01 0.00 -0.03 | 0.00 0.00 | -1.38 -1.38", "O8 | 2.03 -2.50 -0.30 | 0.04 -0.03 -0.01 | 0.00 0.00 | -1.36 -1.35", "O9 | 2.38 0.23 2.76 | -0.04 -0.04 -0.04 | 0.01 0.00 | -1.39 -1.40", "O10 | -3.32 2.63 -0.24 | -0.05 0.06 -0.03 | 0.00 0.00 | -1.40 -1.39", "O11 | -0.04 -0.63 3.39 | 0.07 -0.16 0.19 | 0.04 0.00 | -1.40 -1.38", "Hf3 | 0.71 1.26 3.63 | -0.10 -0.06 -0.09 | 0.09 0.00 | 2.73 2.51", "Hf4 | -1.93 -1.45 3.58 | 0.01 -0.02 0.04 | 0.01 0.00 | 2.50 2.47", "O12 | 1.95 2.61 4.83 | -0.02 0.01 -0.01 | 0.00 0.00 | -1.39 -1.39", "Zr4 | 0.32 -1.42 6.08 | 0.00 0.01 -0.04 | 0.01 0.00 | 2.74 2.73"]}, "curves_in_HSE06": {"columns": "x | Q in u½Å | the cell's energy in eV above its own minimum, of F_O–F_O(-1) | of F_O–F_O(-2). Brackets mark a point that the curve leaves out, as one charge's electrons are changing their state there or before it, and a dash one that wasn't obtained.", "points": ["-2.02 | -7.19 | 2.790 | –", "-1.44 | -5.14 | 1.404 | –", "-0.99 | -3.51 | 0.625 | (1.669)", "-0.47 | -1.69 | 0.138 | (1.204)", "0.00 | 0.00 | 0.000 | 0.673", "0.25 | 0.89 | 0.039 | 0.405", "0.50 | 1.78 | 0.156 | 0.191", "0.75 | 2.67 | 0.355 | 0.050", "1.00 | 3.56 | 0.634 | 0.000", "1.42 | 5.06 | 1.295 | 0.162", "1.80 | 6.41 | (2.161) | 0.622", "2.18 | 7.75 | (3.359) | 1.421", "2.56 | 9.09 | – | 2.623"]}, "host_crystal": {"primitive_cell_Å": ["0.0000 5.0511 0.0000", "-0.0077 0.0000 5.0781", "5.2654 0.0000 -0.0080"], "supercell_matrix": [[-2, 1, -1], [1, -2, -1], [-1, -2, 1]], "nearest_image_Å": 12.5, "means_over_directions_in_r²SCAN": {"optical_permittivity": 4.88, "static_permittivity": 23.6, "mean_longitudinal_optical_phonon_meV": 83}, "masses_of_one_band_and_valley_in_HSE06": {"electron": {"density_of_states": 1.8, "harmonic_mean": 1.8}, "hole": {"density_of_states": 2.5, "harmonic_mean": 1.7}}}, "notes_on_the_results": {"notes_with_values_in_HSE06_unless_they_name_another_method": ["F_O–F_O(-1) is never the lowest charge (a negative U), by at least 0.15 eV: +2 and -2 are equal at 5.08 eV from the valence band's edge, though their lowest states and its own aren't all on one kind of site.", "At the other charge's structure F_O–F_O(-2) has a lower electronic state than the one whose values are given: by 0.05 eV in HISS (net spin 0 μB)."]}, "run_times": ["HSE06 relaxation and search for lower electronic states in our DFT code, 3 runs (144 atoms): 37 to 51 s each on one H100.", "HSE06 in our DFT code: both charges' relaxations, the points of both curves, and the searches for lower electronic states (144 atoms): 331 s on one H100.", "HSE06 relaxation of the perfect supercell, and band edges in the primitive cell, in our DFT code (144 atoms): 24 s on one H200.", "HSE06 electron–phonon couplings with the band edges in our DFT code (144 atoms): 150 s on one H100.", "DD-r²SCAN in our DFT code: both charges' relaxations, the points of both curves, and the searches for lower electronic states (144 atoms): 385 s on one H100.", "DD-r²SCAN relaxation of the perfect supercell, and band edges in the primitive cell, in our DFT code (144 atoms): 31 s on one H200.", "HISS in our DFT code: both charges' relaxations, the points of both curves, and the searches for lower electronic states (144 atoms): 348 s on one H100.", "HISS relaxation of the perfect supercell, and band edges in the primitive cell, in our DFT code (144 atoms): 34 s on one H200.", "r²SCAN in our DFT code: both charges' relaxations, the points of both curves, and the searches for lower electronic states (144 atoms): 1,663 s on 32 vCPUs (Intel Xeon Platinum 8488C).", "r²SCAN relaxation of the perfect supercell, and band edges in the primitive cell, in our DFT code (144 atoms): 30 s on 32 vCPUs (AMD EPYC)."]}